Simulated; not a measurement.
{"series": "Permittivity and gap: rock-salt MgO with 1 Be for Mg in 16 formula units, as a (001) film under biaxial strain", "what_changes": "the strain", "about": "These values are gathered from the members' own records, and the series may have further members that aren't given here. A pair of members is compared in the methods that have both. The methods disagree on it if two put it in opposite orders, each by more than any stated margin, and it's otherwise too close to tell if one is within that margin. Signs are counted likewise. A percentage is null where the mean size is within the margin. Agreement between methods doesn't show that they're right.", "quantities": [{"quantity": "1000 over the static permittivity normal to the film", "methods_and_checks": ["DFT in VASP at 0 K, in small ordered cells, from structures that the learned potential PET-MAD proposed. Each functional has its own relaxations. Of the checks against measurements that bear on such cells, r²SCAN+rVV10 passed 2 and missed 2, as the members' records say. It missed the check of changes with doping and alloying. A doped cell is one arrangement in one shape of cell, either of which can decide the sign of a change. Measured films of about Mg₁₃Be₃O₁₆ have a permittivity of 18 (Lee and others), nearly twice MgO's, which this method misses: r²SCAN+rVV10 gives about 9.6, against MgO's 9.5."], "members": [{"member": "−2%", "note": "By formal charges, its ions' shifts give a polarisation in µC/cm² of 10.1 in r²SCAN+rVV10, 9.7 in PBEsol and 9 in the LDA.", "r²SCAN+rVV10": 84.4, "PBEsol": 77.9, "LDA": 83.3}, {"member": "−1%", "note": "By formal charges, its ions' shifts give a polarisation in µC/cm² of 10.7 in r²SCAN+rVV10, 10.4 in PBEsol and 9.8 in the LDA.", "r²SCAN+rVV10": 93.6, "PBEsol": 87.1, "LDA": 92.3}, {"member": "0%", "note": "By formal charges, its ions' shifts give a polarisation in µC/cm² of 11.3 in r²SCAN+rVV10, 11 in PBEsol and 10.5 in the LDA.", "r²SCAN+rVV10": 102.0, "PBEsol": 95.4, "LDA": 100.4}, {"member": "+1%", "note": "By formal charges, its ions' shifts give a polarisation in µC/cm² of 11.9 in r²SCAN+rVV10, 11.6 in PBEsol and 11.2 in the LDA.", "r²SCAN+rVV10": 109.8, "PBEsol": 103.1, "LDA": 107.6}, {"member": "+2%", "note": "By formal charges, its ions' shifts give a polarisation in µC/cm² of 12.4 in r²SCAN+rVV10, 12.3 in PBEsol and 11.8 in the LDA.", "r²SCAN+rVV10": 116.9, "PBEsol": 110.0, "LDA": 113.8}], "agreement": {"margin": 0.9, "all methods": {"on_each_member's_sign": {"agree": 5, "disagree": 0}, "on_each_pair's_order": {"agree": 10, "disagree": 0}}, "PBEsol against r²SCAN+rVV10": {"on_each_member's_sign": {"agree": 5, "disagree": 0}, "on_each_pair's_order": {"agree": 10, "disagree": 0}, "mean_difference": -6.64, "mean_absolute_difference_as_percent_of_the_mean_size": 6.6, "mean_absolute_difference_in_changes_between_members_as_percent_of_their_mean_size": 1.2}, "LDA against r²SCAN+rVV10": {"on_each_member's_sign": {"agree": 5, "disagree": 0}, "on_each_pair's_order": {"agree": 10, "disagree": 0}, "mean_difference": -1.86, "mean_absolute_difference_as_percent_of_the_mean_size": 1.8, "mean_absolute_difference_in_changes_between_members_as_percent_of_their_mean_size": 6.0}}}, {"quantity": "1000 over the mean static permittivity", "methods_and_checks": ["DFT in VASP at 0 K, in small ordered cells, from structures that the learned potential PET-MAD proposed. Each functional has its own relaxations. Of the checks against measurements that bear on such cells, r²SCAN+rVV10 passed 2 and missed 2, as the members' records say. It missed the check of changes with doping and alloying. A doped cell is one arrangement in one shape of cell, either of which can decide the sign of a change. Measured films of about Mg₁₃Be₃O₁₆ have a permittivity of 18 (Lee and others), nearly twice MgO's, which this method misses: r²SCAN+rVV10 gives about 9.6, against MgO's 9.5."], "members": [{"member": "−2%", "note": "By formal charges, its ions' shifts give a polarisation in µC/cm² of 10.1 in r²SCAN+rVV10, 9.7 in PBEsol and 9 in the LDA.", "r²SCAN+rVV10": 100.1, "PBEsol": 92.3, "LDA": 94.4}, {"member": "−1%", "note": "By formal charges, its ions' shifts give a polarisation in µC/cm² of 10.7 in r²SCAN+rVV10, 10.4 in PBEsol and 9.8 in the LDA.", "r²SCAN+rVV10": 102.7, "PBEsol": 95.8, "LDA": 100.0}, {"member": "0%", "note": "By formal charges, its ions' shifts give a polarisation in µC/cm² of 11.3 in r²SCAN+rVV10, 11 in PBEsol and 10.5 in the LDA.", "r²SCAN+rVV10": 102.0, "PBEsol": 95.4, "LDA": 100.4}, {"member": "+1%", "note": "By formal charges, its ions' shifts give a polarisation in µC/cm² of 11.9 in r²SCAN+rVV10, 11.6 in PBEsol and 11.2 in the LDA.", "r²SCAN+rVV10": 98.7, "PBEsol": 92.3, "LDA": 97.7}, {"member": "+2%", "note": "By formal charges, its ions' shifts give a polarisation in µC/cm² of 12.4 in r²SCAN+rVV10, 12.3 in PBEsol and 11.8 in the LDA.", "r²SCAN+rVV10": 93.5, "PBEsol": 87.1, "LDA": 92.7}], "agreement": {"margin": 0.8, "all methods": {"on_each_member's_sign": {"agree": 5, "disagree": 0}, "on_each_pair's_order": {"agree": 8, "disagree": 1, "too_close_to_tell": 1}}, "PBEsol against r²SCAN+rVV10": {"on_each_member's_sign": {"agree": 5, "disagree": 0}, "on_each_pair's_order": {"agree": 8, "disagree": 0, "too_close_to_tell": 2}, "mean_difference": -6.82, "mean_absolute_difference_as_percent_of_the_mean_size": 6.9, "mean_absolute_difference_in_changes_between_members_as_percent_of_their_mean_size": 15.2}, "LDA against r²SCAN+rVV10": {"on_each_member's_sign": {"agree": 5, "disagree": 0}, "on_each_pair's_order": {"agree": 8, "disagree": 1, "too_close_to_tell": 1}, "mean_difference": -2.36, "mean_absolute_difference_as_percent_of_the_mean_size": 2.4, "mean_absolute_difference_in_changes_between_members_as_percent_of_their_mean_size": 53.0}}}, {"quantity": "the permittivity between fields of ±1 MV/cm normal to the film", "methods_and_checks": ["DFT in VASP at 0 K, in small ordered cells, from structures that the learned potential PET-MAD proposed. Each functional has its own relaxations. For such cells it has no check against measurements. A doped cell is one arrangement in one shape of cell, either of which can decide the sign of a change."], "members": [{"member": "−2%", "r²SCAN+rVV10": 11.9, "PBEsol": 12.8, "LDA": 12.0}, {"member": "−1%", "r²SCAN+rVV10": 10.7, "PBEsol": 11.5, "LDA": 10.8}, {"member": "0%", "r²SCAN+rVV10": 9.8, "PBEsol": 10.5, "LDA": 9.95}, {"member": "+1%", "r²SCAN+rVV10": 9.13, "PBEsol": 9.71, "LDA": 9.3}, {"member": "+2%", "r²SCAN+rVV10": 8.56, "PBEsol": 9.1, "LDA": 8.79}], "agreement": {"margin": 0.4, "all methods": {"on_each_member's_sign": {"agree": 5, "disagree": 0}, "on_each_pair's_order": {"agree": 10, "disagree": 0}}, "PBEsol against r²SCAN+rVV10": {"on_each_member's_sign": {"agree": 5, "disagree": 0}, "on_each_pair's_order": {"agree": 10, "disagree": 0}, "mean_difference": 0.704, "mean_absolute_difference_as_percent_of_the_mean_size": 7.0, "mean_absolute_difference_in_changes_between_members_as_percent_of_their_mean_size": 11.4}, "LDA against r²SCAN+rVV10": {"on_each_member's_sign": {"agree": 5, "disagree": 0}, "on_each_pair's_order": {"agree": 10, "disagree": 0}, "mean_difference": 0.15, "mean_absolute_difference_as_percent_of_the_mean_size": 1.5, "mean_absolute_difference_in_changes_between_members_as_percent_of_their_mean_size": 4.0}}}, {"quantity": "the gap, in eV", "methods_and_checks": ["DFT in VASP at 0 K, in small ordered cells, from structures that the learned potential PET-MAD proposed. Each functional has its own relaxations, but for the hybrids and any G₀W₀, which are on the r²SCAN+rVV10 structures. Of the checks against measurements that bear on such cells, HSE06 passed 1 and missed none, as the members' records say. A doped cell is one arrangement in one shape of cell, either of which can decide the sign of a change."], "members": [{"member": "−2%", "r²SCAN+rVV10": 5.87, "PBEsol": 4.78, "LDA": 5.2, "HSE06": 6.79, "dielectric-dependent hybrid": 8.23}, {"member": "−1%", "r²SCAN+rVV10": 5.73, "PBEsol": 4.65, "LDA": 5.07, "HSE06": 6.65, "dielectric-dependent hybrid": 8.08}, {"member": "0%", "r²SCAN+rVV10": 5.59, "PBEsol": 4.53, "LDA": 4.93, "HSE06": 6.52, "dielectric-dependent hybrid": 7.93}, {"member": "+1%", "r²SCAN+rVV10": 5.45, "PBEsol": 4.4, "LDA": 4.79, "HSE06": 6.37, "dielectric-dependent hybrid": 7.76}, {"member": "+2%", "r²SCAN+rVV10": 5.32, "PBEsol": 4.28, "LDA": 4.65, "HSE06": 6.23, "dielectric-dependent hybrid": 7.6}], "agreement": {"margin": 0.02, "all methods": {"on_each_member's_sign": {"agree": 5, "disagree": 0}, "on_each_pair's_order": {"agree": 10, "disagree": 0}}, "PBEsol against r²SCAN+rVV10": {"on_each_member's_sign": {"agree": 5, "disagree": 0}, "on_each_pair's_order": {"agree": 10, "disagree": 0}, "mean_difference": -1.06, "mean_absolute_difference_as_percent_of_the_mean_size": 19.0, "mean_absolute_difference_in_changes_between_members_as_percent_of_their_mean_size": 9.4}, "LDA against r²SCAN+rVV10": {"on_each_member's_sign": {"agree": 5, "disagree": 0}, "on_each_pair's_order": {"agree": 10, "disagree": 0}, "mean_difference": -0.664, "mean_absolute_difference_as_percent_of_the_mean_size": 11.9, "mean_absolute_difference_in_changes_between_members_as_percent_of_their_mean_size": 2.2}, "HSE06 against r²SCAN+rVV10": {"on_each_member's_sign": {"agree": 5, "disagree": 0}, "on_each_pair's_order": {"agree": 10, "disagree": 0}, "mean_difference": 0.92, "mean_absolute_difference_as_percent_of_the_mean_size": 16.5, "mean_absolute_difference_in_changes_between_members_as_percent_of_their_mean_size": 2.9}, "dielectric-dependent hybrid against r²SCAN+rVV10": {"on_each_member's_sign": {"agree": 5, "disagree": 0}, "on_each_pair's_order": {"agree": 10, "disagree": 0}, "mean_difference": 2.33, "mean_absolute_difference_as_percent_of_the_mean_size": 41.6, "mean_absolute_difference_in_changes_between_members_as_percent_of_their_mean_size": 14.5}}}]}